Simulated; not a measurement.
{"formula": "Ti2CrCu", "space_group": "P4/mmm", "property": "electric field gradients and quadrupole couplings", "method": {"name": "r²SCAN", "program": "dft", "known_error": "In our tests on 74 crystals, none a known magnet or with a U, 83 quadrupole couplings lay typically 10% from the measured ones, but small ones can be far off, and in four salts with nearly degenerate d orbitals Fe's Mössbauer splittings were mostly 1.6 to 3 times too large."}, "notes": ["The gradients are for atoms at rest. Vzz is the tensor's principal value of largest size. A coupling is the size of eQVzz/h, for the isotope's tabulated quadrupole moment Q (Stone, IAEA, INDC(NDS)-0833, 2021).", "The gradients are those of the magnetic state, whose order, uneven filling of the orbitals or slight distortion can give a site a gradient or an asymmetry that the structure's symmetry forbids. Where it makes a site's atoms differ, the largest is given. An NQR line leaves out the hyperfine field of that order, which would split it.", "The remaining notes are on the crystal's structure and ground state.", "r²SCAN puts the magnetic metals Cr, Fe and Co too low in energy beside many of their compounds, so one that has been made can seem unstable, most of all where that element is among its competing phases.", "r²SCAN can give a metal moments that are too large, or that the real one lacks, and can choose the wrong order."], "caution": "Some of these results are doubtful; see the notes after them.", "values": {"sites": {"Ti": {"Vzz_1e21_V_per_m2": 0.53, "asymmetry": 0.0, "isotope": "49Ti", "quadrupole_coupling_size_MHz": 3.16, "highest_NQR_line_MHz": 0.677}, "Cr": {"Vzz_1e21_V_per_m2": 2.91, "asymmetry": 0.0, "isotope": "53Cr", "quadrupole_coupling_size_MHz": 10.5, "highest_NQR_line_MHz": 5.27}, "Cu": {"Vzz_1e21_V_per_m2": -2.23, "asymmetry": 0.0, "Vzz_axis": "along c", "isotope": "63Cu", "quadrupole_coupling_size_MHz": 11.8, "highest_NQR_line_MHz": 5.92}}}, "structure": {"cell": {"a": 3.037, "c": 6.281}, "sites": [["Ti", "2g", 0, 0, 0.247], ["Cr", "1c", 0.5, 0.5, 0], ["Cu", "1d", 0.5, 0.5, 0.5]], "relaxed_in": "r²SCAN", "starting_structure": "a calculated one from the Alexandria database"}, "ground_state": {"method": "r²SCAN", "program": "dft", "energy_above_hull_meV_per_atom": 73, "magnetic_order": "ferromagnetic"}, "notes_on_the_results": {"notes": ["By Löwdin's projections, Cu's d orbitals hold 9.65 electrons, and dxy + dx²−y² − (dxz + dyz)/2 − dz² is 0.00, with z along the axis of Vzz. These counts move charge from anions to cations, so they compare only between sites with like neighbours, and to about 0.03 electron. A positive imbalance makes Vzz more positive, but uneven p orbitals, which aren't counted, often outweigh it.", "At Ti and Cr, a coarser mesh of k-points may change the gradient by up to a quarter, or by 0.04 × 10²¹ V/m² where it is small."]}, "run_times": {"this_property": ["r²SCAN single point with electric field gradients, 2 runs (4 atoms, spin-polarised): 37 s (6,498 k-points) and 1.9 min (17,496 k-points) on 16 vCPUs (AMD EPYC).", "r²SCAN single point (4 atoms, 3,584 k-points, spin-polarised): 71 s on 4 vCPUs (AMD EPYC).", "Together these used 44 vCPU-minutes."]}}